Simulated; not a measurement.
{"formula": "Zn2MnWO6", "space_group": "R3", "property": "magnetic ground state among collinear orders", "method": {"name": "r²SCAN+U (U = 1.7 eV on Mn and 3 eV on W)", "program": "dft", "known_error": "On oxides and halides with a U in our tests, it told rightly whether a magnet has a net moment or is an antiferromagnet in 158 of 184, missed measured ordered moments by 0.3 μB on average, and gave an order to 10 of 11 that really have none. Its competing phases and elements may have used any of our builds. Put on one zero, their energies agreed within 0.13 meV per atom in nine of ten, but about one magnetic run in fifty ended in another state."}, "notes": ["The moments are spins alone, and a site's is that within a sphere whose radius is about 0.4 of its atom's shortest bond.", "The values with spin–orbit coupling rest on a further run, with no atom moved and the spins started along c. All the others leave it out.", "In our tests on oxides of divalent Mn or Ni, the gap in r²SCAN with a U was mostly too narrow, by up to 1.8 eV."], "caution": "Some of these results are doubtful; see the notes after them.", "values": {"magnetic_order": "antiferromagnetic", "kind_of_order_is_decided_in_this_method": true, "net_moment_μB_per_formula_unit": 0.0, "site_moments_μB": {"Mn": [4.16, -4.16]}, "with_spin_orbit": {"sizes_of_spin_moments_μB": {"Mn": 4.16}}, "without_it_on_the_same_k_points": {"sizes_of_spin_moments_μB": {"Mn": 4.16}}, "list_of_orders": [{"order": "the ground state's order (spins opposed in none of the Mn–Mn pairs at 5.23 Å and all at 5.56 Å)", "energy_meV_per_magnetic_atom": -2.6}, {"order": "spins opposed in 2/3 of the Mn–Mn pairs at 5.23 Å and 1/3 at 5.56 Å", "energy_meV_per_magnetic_atom": -1.8}, {"order": "spins opposed in 2/3 of the Mn–Mn pairs at 5.23 Å and 2/3 at 5.56 Å", "energy_meV_per_magnetic_atom": -1.3}, {"order": "parallel spins", "energy_meV_per_magnetic_atom": 0}]}, "structure": {"cell": {"a": 5.234, "c": 14.009}, "sites": [["Zn", "3a", 0, 0, 0], ["Zn", "3a", 0, 0, 0.4658], ["Mn", "3a", 0, 0, 0.7109], ["W", "3a", 0, 0, 0.2113], ["O", "9b", 0.0148, 0.6993, 0.2764], ["O", "9b", 0.0487, 0.3774, 0.7814]], "relaxed_in": "r²SCAN+U (U = 1.7 eV on Mn and 3 eV on W)", "starting_structure": "a calculated one from the Alexandria database"}, "ground_state": {"method": "r²SCAN+U", "program": "dft", "energy_above_hull_meV_per_atom": 68}, "notes_on_the_results": {"notes": ["By their coarse meshes of k-points, the list's energies can be several meV off.", "Spins are parallel out to 5.23 Å, and opposed in all of the Mn–Mn pairs at 5.56 Å and in all at 7.64 Å. The spins form alternating (001) layers, 4.7 Å apart.", "This is the lowest state found from four collinear starts. The list's distances and energies, per Mn, are from rougher runs with fewer k-points, on the structure relaxed from parallel spins. With the full k-points, and relaxed only where that promised a gain, this state lies 2.6 meV per Mn below parallel spins. Relaxing this order promised next to no gain, so its structure is the one to which the parallel start relaxed."]}}